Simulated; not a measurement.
{"formula": "HgB2C8N8", "space_group": "P-3m1", "property": "refractive index and optical absorption", "method": {"name": "r²SCAN+rVV10 by independent particles, moved to HSE06's gap, without excitons, local fields, phonons or spin–orbit coupling", "program": "dft", "known_error": "In our tests on 54 crystals with direct gaps over 1.2 eV, it missed the refractive index measured below the gap by 3% on average, while Abbe numbers were about a quarter too high, and absorption near the edge was often only half the measured."}, "notes": ["Local fields would lower the index and the absorption most for light polarised perpendicular to its layers. In our tests on four layered semiconductors, that index less the one within the layers was 0.2 to 0.6 too high, so a large birefringence may be half the real one, and a small one many times too small or of the wrong sign. If p, d or f levels of Hg form a band edge, spin–orbit coupling mixes them, which can brighten a weak or forbidden transition, though not one that parity forbids, and can shrink the spread between polarisations.", "The onsets share the error of HSE06's gap. In our tests on 19 crystals other than halides to which it gave over 6 eV, HSE06 missed the measured gap, mostly an edge of absorption, by 0.65 eV on average, and was usually too narrow.", "The remaining notes are on the crystal's structure and ground state.", "The gap in r²SCAN+rVV10 is typically 20 to 30% too narrow, by our tests.", "With spin–orbit coupling a gap in r²SCAN+rVV10 is usually too narrow, so it needn't be nearer the real one than the gap without."], "caution": "Some of these results are doubtful; see the notes after them.", "values": {"refractive_index_at_long_wavelengths": 1.62, "electronic_permittivity": 2.62, "refractive_index_at_589_nm": 1.64, "birefringence_at_long_wavelengths": 0.003, "birefringence_at_589_nm": 0.004, "abbe_number": 48, "onset_of_direct_absorption_at_1_per_μm_eV": 6.99, "onset_above_band_gap_eV": 0.61, "onset_of_direct_absorption_at_10_per_μm_eV": 7.38, "direct_absorption_at_589_nm_per_μm": 0, "efficiency_of_an_ideal_solar_cell_0.5_μm_thick_by_direct_absorption_percent": 0.0}, "structure": {"cell": {"a": 7.804, "c": 5.875}, "sites": [["Hg", "1a", 0, 0, 0], ["B", "2d", "1/3", "2/3", 0.385], ["C", "2d", "1/3", "2/3", 0.6541], ["C", "6i", 0.223, 0.777, 0.2947], ["N", "2d", "1/3", "2/3", 0.8503], ["N", "6i", 0.1421, 0.8579, 0.2343]], "relaxed_in": "r²SCAN+rVV10", "starting_structure": "a calculated one from the Open Quantum Materials Database"}, "ground_state": {"method": "r²SCAN+rVV10", "program": "dft", "energy_above_hull_meV_per_atom": 680, "magnetic_order": "none"}, "notes_on_the_results": {"notes": ["Every transition is moved up by 1.36 eV, which makes the least direct gap 6.42 eV, as in HSE06. The band gap in HSE06 is 6.38 eV, and without phonons nothing is absorbed between the two.", "The transition across r²SCAN+rVV10's least direct gap, at Γ, is forbidden or nearly so: its Kane energy 2|p|²/m is under 0.01 eV. The first transition at that point whose mean Kane energy is 1 eV or more lies 2.14 eV higher.", "Direct absorption that is under 1 per μm, but can still matter in a thick piece, begins at the least direct gap of 6.42 eV.", "Some polarisation reaches 1 per μm at 6.98 eV, and at 7.28 eV all of them do, a spread of 0.30 eV. By axis, it is first reached at 6.98 eV across c and 7.25 eV along c. In between, the strongest absorption falls back to 0.24 per μm, at 7.21 eV.", "Up to 13 eV, the mean ε₂, smoothed by 0.1 eV, has peaks of 0.97 at 7.5 eV, 7.8 at 8.8 eV and 2.0 at 11.5 eV.", "Spin–orbit coupling, which is left out, narrows the least direct gap by 0.14 eV, and may move the onsets by as much."]}, "run_times": {"this_property": ["HSE06 single point with band energies (19 atoms, 36 k-points, bands at 3 k-points): 20 s on 16 vCPUs (AMD EPYC).", "r²SCAN+rVV10 single point with independent-particle optics (19 atoms, 60 k-points, 113 bands, k·p interpolation between the k-points): 98 s on 4 vCPUs (Intel Xeon).", "r²SCAN+rVV10 single point with independent-particle optics (19 atoms, 60 k-points, 1 k-point for the optics, 39 empty bands): 36 s on 4 vCPUs (Intel Xeon).", "Together these used 14 vCPU-minutes."]}}